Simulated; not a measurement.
{"formula": "CsAuPSeS2", "space_group": "C2/m", "property": "phonon spectrum", "method": {"name": "harmonic phonons by finite displacements in r²SCAN+rVV10", "program": "The DFT code for the forces and phonopy 4.13 for the interpolation, with our own scripts for the force constants and sums", "known_error": "In our tests of r²SCAN on insulators without moments, the highest optical frequency at Γ, without any longitudinal shift, was typically 1.3% from the measured one (91 crystals) and the entropy at 298 K 1.2% (62), with nine in ten within about 6 and 4%, but one soft polar mode was 30% too low."}, "notes": ["The force constants are from frozen waves at 6 distinct wavevectors, on a superlattice that is at least 14 Å across.", "The LO–TO splitting is from Born charges and ε∞ found by perturbation theory with r²SCAN.", "The optical frequencies at Γ are without the shift of the longitudinal modes.", "The sums over the modes are given whether or not the crystal survives to each temperature, and leave out anharmonicity and thermal expansion.", "An instability between the calculated wavevectors could be missed, as could a weak one to a uniform strain.", "The Debye temperature is that of a Debye spectrum with the same mean frequency, and can lie far from the usual one, which rests on the sound waves.", "The dispersion's lines are in the reciprocal axes of the conventional cell, and run from Γ up to the wave that doubles the primitive cell. A point with * is interpolated, which is least sure for the lowest branches, and can make a real mode imaginary. At ζ = 0 the longitudinal modes have their shift for that direction.", "Wavevectors q are in the reciprocal axes of the conventional cell.", "The values leave out spin–orbit coupling.", "The remaining notes are on the crystal's structure and ground state.", "The gap in r²SCAN+rVV10 is typically 20 to 30% too narrow, by our tests."], "caution": "Some of these results are doubtful; see the notes after them.", "values": {"has_imaginary_modes": null, "highest_frequency_cm-1": 545, "optical_frequencies_at_gamma_cm-1": [41, 47, 50, 51, 51, 52, 59, 66, 73, 74, 76, 84, 88, 94, 118, 120, 122, 185, 199, 203, 209, 245, 338, 339, 340, 349, 352, 376, 487, 511, 514, 528, 535], "highest_longitudinal_frequency_at_gamma_cm-1": 541, "frequencies_at_zone_boundary_cm-1": {"q = (0, 0, 1/2)": [9, 19, 21, 39, 45, 50, 50, 51, 59, 64, 67, 75, 78, 80, 84, 86, 95, 100, 124, 129, 192, 195, 205, 206, 245, 329, 342, 343, 350, 353, 390, 489, 511, 520, 524, 537], "q = (1/2, 1/2, 0)": [23, 26, 38, 38, 44, 47, 55, 56, 64, 70, 73, 75, 78, 79, 82, 90, 93, 117, 124, 127, 186, 196, 199, 212, 241, 335, 338, 341, 350, 352, 372, 486, 509, 517, 531, 539], "q = (1/2, 1/2, 1/2)": [28, 33, 42, 43, 48, 49, 51, 61, 64, 70, 74, 76, 77, 78, 85, 86, 88, 109, 125, 132, 187, 198, 200, 209, 239, 326, 342, 342, 351, 352, 378, 487, 513, 519, 521, 545], "q = (1, 0, 0)": [29, 32, 40, 42, 42, 46, 52, 52, 59, 67, 70, 72, 77, 78, 90, 100, 101, 118, 119, 121, 181, 198, 204, 206, 243, 336, 339, 340, 349, 352, 372, 488, 512, 520, 525, 544], "q = (1, 0, 1/2)": [35, 38, 40, 44, 45, 49, 52, 54, 68, 68, 70, 70, 76, 77, 88, 93, 98, 104, 127, 127, 190, 192, 202, 206, 243, 328, 342, 343, 350, 353, 376, 488, 510, 528, 529, 530]}, "dispersion_cm-1": {"(ζ, 0, 0)": {"ζ = 0": [0, 0, 0, 41, 47, 50, 51, 51, 52, 59, 67, 73, 74, 76, 88, 91, 94, 118, 120, 122, 185, 200, 203, 209, 245, 338, 339, 340, 349, 352, 378, 487, 514, 528, 528, 535], "ζ = 1/2*": [15, 20, 31, 46, 46, 49, 51, 52, 57, 59, 70, 72, 73, 78, 89, 94, 97, 119, 120, 122, 183, 199, 204, 208, 244, 337, 339, 340, 349, 352, 375, 488, 513, 524, 527, 539], "ζ = 1": [29, 32, 40, 42, 42, 46, 52, 52, 59, 67, 70, 72, 77, 78, 90, 100, 101, 118, 119, 121, 181, 198, 204, 206, 243, 336, 339, 340, 349, 352, 372, 488, 512, 520, 525, 544]}, "(0, ζ, 0)": {"ζ = 0": [0, 0, 0, 41, 47, 50, 51, 51, 52, 60, 66, 73, 74, 76, 85, 90, 94, 118, 122, 125, 185, 199, 203, 209, 245, 338, 339, 340, 349, 352, 376, 487, 511, 514, 535, 541], "ζ = 1/2*": [26, 32, 33, 41, 45, 47, 54, 56, 64, 69, 71, 76, 77, 78, 86, 88, 92, 116, 125, 127, 187, 194, 199, 211, 241, 335, 338, 341, 350, 352, 372, 486, 510, 518, 528, 540], "ζ = 1": [29, 32, 40, 42, 42, 46, 52, 52, 59, 67, 70, 72, 77, 78, 90, 100, 101, 118, 119, 121, 181, 198, 204, 206, 243, 336, 339, 340, 349, 352, 372, 488, 512, 520, 525, 544]}, "(0, 0, ζ)": {"ζ = 0": [0, 0, 0, 41, 47, 50, 51, 51, 55, 59, 66, 73, 74, 78, 86, 88, 94, 118, 120, 122, 185, 199, 203, 209, 247, 338, 339, 340, 349, 352, 389, 487, 511, 514, 528, 535], "ζ = 1/4*": [9, 12, 29, 40, 45, 48, 49, 51, 58, 63, 65, 73, 78, 81, 83, 87, 95, 104, 121, 129, 190, 196, 204, 208, 246, 332, 341, 342, 349, 352, 390, 488, 512, 514, 530, 533], "ζ = 1/2": [9, 19, 21, 39, 45, 50, 50, 51, 59, 64, 67, 75, 78, 80, 84, 86, 95, 100, 124, 129, 192, 195, 205, 206, 245, 329, 342, 343, 350, 353, 390, 489, 511, 520, 524, 537]}}, "density_of_states": {"bin_width_cm-1": 40, "percent_of_modes": [8, 31, 12, 5, 6, 6, 3, 0, 14, 3, 0, 0, 8, 6]}, "mean_frequency_cm-1": 197, "mean_frequency_by_element_cm-1": {"Cs": 61, "Au": 76, "P": 393, "Se": 121, "S": 267}, "debye_temperature_of_the_mean_frequency_K": 379, "widest_gap_cm-1": 96, "branch_groups": [{"branches": 20, "range_cm-1": [0, 132], "kinetic_energy_percent": {"Cs": 30, "Au": 28, "Se": 24, "S": 15}}, {"branches": 4, "range_cm-1": [181, 212], "kinetic_energy_percent": {"S": 70, "Se": 16, "P": 13}}, {"branches": 1, "range_cm-1": [239, 247], "kinetic_energy_percent": {"P": 66, "S": 24}}, {"branches": 3, "range_cm-1": [326, 343], "kinetic_energy_percent": {"S": 79}}, {"branches": 2, "range_cm-1": [349, 353], "kinetic_energy_percent": {"S": 87}}, {"branches": 1, "range_cm-1": [371, 390], "kinetic_energy_percent": {"S": 61, "P": 29}}, {"branches": 1, "range_cm-1": [486, 489], "kinetic_energy_percent": {"P": 82, "S": 18}}, {"branches": 4, "range_cm-1": [509, 545], "kinetic_energy_percent": {"P": 69, "S": 27}}], "zero_point_energy_meV_per_atom": 36.7, "vibrational_free_energy_meV_per_atom": {"50 K": 35, "100 K": 29, "200 K": 4, "298 K": -30, "600 K": -175, "1000 K": -427}, "vibrational_entropy_J_per_K_mol_atoms": {"50 K": 7.9, "100 K": 16.8, "200 K": 29.0, "298 K": 37.6, "600 K": 53.9, "1000 K": 66.4}, "isochoric_heat_capacity_J_per_K_mol_atoms": {"50 K": 10.3, "100 K": 15.2, "200 K": 20.2, "298 K": 22.3, "600 K": 24.2, "1000 K": 24.7}, "isochoric_specific_heat_at_298_K_J_per_g_K": 0.266, "mean_on_site_force_constant_N_per_m": {"Cs": 33, "Au": 131, "P": 330, "Se": 115, "S": 169}, "rms_displacement_along_one_axis_at_298_K_Å": null, "rms_displacement_along_one_axis_at_0_K_Å": null, "rms_displacement_by_axis_at_298_K_Å": null}, "structure": {"cell": {"a": 12.534, "b": 7.245, "c": 7.954, "beta": 112.33}, "sites": [["Cs", "4i", 0.2057, 0, 0.7169], ["Au", "4g", 0, 0.2635, 0], ["P", "4i", 0.4681, 0, 0.346], ["Se", "4i", 0.284, 0, 0.2232], ["S", "8j", 0.0485, 0.262, 0.3088]], "relaxed_in": "r²SCAN+rVV10", "starting_structure": "a calculated one from the Open Quantum Materials Database"}, "ground_state": {"method": "r²SCAN+rVV10", "program": "dft", "energy_above_hull_meV_per_atom": 2, "magnetic_order": "none"}, "notes_on_the_results": {"notes": ["The zone's boundary is listed only where a wave doubles the cell. The softest mode there has 36% of its kinetic energy on Cs, 31% on Au and 22% on Se.", "A mode at Γ or on the zone's boundary is too soft, beside the calculation's noise, to be sure of its frequency or that it's real, so the displacements are unsettled and may be far off, and the sums at 50 to 200 K are less sure than the rest."]}, "run_times": {"this_property": ["r²SCAN+rVV10 single point, 92 runs: from 6 s (12 atoms, 96 k-points) to 2.0 min (24 atoms, 48 k-points) on 16 vCPUs, summing to 48 min.", "r²SCAN DFPT permittivity and Born charges with their ground state (12 atoms, 48 k-points, further k-points of its own for the field's response): 29 s on 16 vCPUs (Intel Xeon).", "phonopy, phonon spectrum and thermal properties from given force constants (12 atoms): 3 s on 4 vCPUs (AMD EPYC).", "phonopy, phonon density of states from given force constants (12 atoms): 2 s on 4 vCPUs (AMD EPYC).", "phonopy, phonon dispersion from given force constants (12 atoms): 2 s on 4 vCPUs (AMD EPYC).", "Together these used 13 vCPU-hours."]}}